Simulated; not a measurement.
{"formula": "Ti2NbGa3", "space_group": "Cmmm", "property": "plasma frequency and Fermi velocity", "method": {"name": "r²SCAN", "program": "The DFT code and BoltzTraP2 26.3.1", "known_error": "In our tests on 28 metals, its plasma frequencies missed the measured ones by 13% in the median and were mostly too high, most of all in the magnets Fe and FeSn, at 1.7 and 2.6 times the measured."}, "notes": ["BoltzTraP2 interpolated the bands from 342 irreducible k-points. The sums over the Fermi surface are at 300 K, without spin–orbit coupling. The plasma frequency is Drude's, unscreened. All electrons are taken to have one mean free path λ, which isn't calculated. Correlations that make electrons heavier are left out."], "structure": {"cell": {"a": 3.965, "b": 11.907, "c": 3.989}, "sites": [["Ti", "4i", 0, 0.3332, 0], ["Nb", "2a", 0, 0, 0], ["Ga", "2c", 0.5, 0, 0.5], ["Ga", "4j", 0, 0.1691, 0.5]], "relaxed_in": "r²SCAN", "starting_structure": "a calculated one from the Alexandria database"}, "values": {"plasma_frequency_eV": 4.64, "rms_fermi_velocity_1e5_m_per_s": 5.05, "resistivity_times_mean_free_path_1e-16_ohm_m2": 12.1, "lowest_plasma_frequency_eV": 4.53, "highest_plasma_frequency_eV": 4.72, "resistivity_times_mean_free_path_along_best_axis_1e-16_ohm_m2": 11.2, "resistivity_times_mean_free_path_along_worst_axis_1e-16_ohm_m2": 13.4}, "ground_state": {"method": "r²SCAN", "program": "dft", "energy_above_hull_meV_per_atom": 26, "magnetic_order": "none"}, "notes_on_the_results": {"notes": ["The plasma frequency is 4.72 eV along c, 4.66 along a and 4.53 along b, with a root mean square of 4.64. On their own k-mesh, these sums have 0.51 states per eV and atom at the Fermi level.", "The resistivity times λ is 11.2 × 10⁻¹⁶ Ω m² along c, 12.0 along a and 13.4 along b, with a harmonic mean of 12.1."]}, "run_times": {"this_property": ["r²SCAN single point with band energies, 2 runs (6 atoms, 480 k-points): 13 s (bands at 320 k-points) and 15 s (bands at 136 k-points) on 4 vCPUs (AMD EPYC).", "r²SCAN single point with band energies (6 atoms, 480 k-points, bands at 342 k-points): 8 s on 16 vCPUs (AMD EPYC).", "BoltzTraP2, band interpolation and Boltzmann transport, 2 runs (6 atoms, 6 bands): 6 s (136 irreducible k-points) and 7 s (342 irreducible k-points) on 4 vCPUs (AMD EPYC).", "Together these used 4.9 vCPU-minutes."]}}